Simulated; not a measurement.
{"formula": "Ba6AgN", "space_group": "R-3", "property": "plasma frequency and Fermi velocity", "method": {"name": "r²SCAN", "program": "The DFT code and BoltzTraP2 26.3.1", "known_error": "In our tests on 28 metals, its plasma frequencies missed the measured ones by 13% in the median and were mostly too high, most of all in the magnets Fe and FeSn, at 1.7 and 2.6 times the measured."}, "notes": ["BoltzTraP2 interpolated the bands from 294 irreducible k-points. The sums over the Fermi surface are at 300 K, without spin–orbit coupling. The plasma frequency is Drude's, unscreened. All electrons are taken to have one mean free path λ, which isn't calculated. Correlations that make electrons heavier are left out.", "These are the figures of the magnetic order that is given, and can change much with that order.", "The remaining notes are on the crystal's structure and ground state.", "r²SCAN can give a metal moments that are too large, or that the real one lacks, and can choose the wrong order."], "caution": "The crystal's structure or ground state is in some doubt; see the notes after the results.", "structure": {"cell": {"a": 7.73, "c": 21.869}, "sites": [["Ba", "18f", 0.004, 0.2952, 0.4248], ["Ag", "3a", 0, 0, 0], ["N", "3b", 0, 0, 0.5]], "relaxed_in": "r²SCAN", "starting_structure": "a calculated one from the Alexandria database"}, "values": {"plasma_frequency_eV": 1.43, "rms_fermi_velocity_1e5_m_per_s": 2.08, "resistivity_times_mean_free_path_1e-16_ohm_m2": 54.4, "lowest_plasma_frequency_eV": 1.36, "highest_plasma_frequency_eV": 1.56, "resistivity_times_mean_free_path_along_best_axis_1e-16_ohm_m2": 49.1, "resistivity_times_mean_free_path_along_worst_axis_1e-16_ohm_m2": 57.6, "spin_polarisation_of_current_percent": 49}, "ground_state": {"method": "r²SCAN", "program": "dft", "energy_above_hull_meV_per_atom": 61, "magnetic_order": "ferromagnetic", "kind_of_order_is_decided_in_this_method": false}, "notes_on_the_results": {"notes": ["The plasma frequency is 1.36 eV in the ab plane and 1.56 along c, with a root mean square of 1.43.", "The resistivity times λ is 57.6 × 10⁻¹⁶ Ω m² in the ab plane and 49.1 along c, with a harmonic mean of 54.4.", "The mean plasma frequency is 1.24 eV for the majority spin and 0.72 eV for the minority spin, which add in squares. In these sums the two spins have 0.77 and 0.09 states per eV and atom, with root-mean-square velocities of 1.90 and 3.27 × 10⁵ m/s. With one relaxation time, the current's spin polarisation is 49%, in favour of the majority spin.", "The remaining notes are on the crystal's structure and ground state.", "The magnetic order is undecided, since no order with opposed spins was tried."]}, "run_times": {"this_property": ["r²SCAN single point with band energies, 5 runs (8 atoms, 320 k-points, spin-polarised): from 31 s (bands at 40 k-points) to 62 s (bands at 294 k-points) on 16 vCPUs (AMD EPYC), summing to 4.1 min.", "BoltzTraP2, band interpolation and Boltzmann transport, 3 runs (8 atoms, 11 bands): from 3 s (40 irreducible k-points) to 4 s (294 irreducible k-points) on 4 vCPUs (AMD EPYC), summing to 11 s.", "Together these used 66 vCPU-minutes."]}}